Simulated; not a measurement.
{"formula": "TlCuNpS3", "space_group": "Cmcm", "property": "band gap", "method": {"name": "HSE06, without phonons or spin–orbit coupling", "program": "dft", "known_error": "We have no test on such magnets, and in our tests on four magnetic dioxides of actinides HSE06 missed the measured gap by 0.3 eV on average."}, "notes": ["The least direct gap is taken within one spin.", "Spin–orbit coupling, which is left out, may narrow this gap.", "In our tests on 202 insulators with thallium, it took 0.15 eV off the gap in the median, and up to 1.0.", "HSE06's band edges were sought on its k-mesh, at points where the ground state's bands lie at or near their edges, and where its own levels pointed to a narrower gap. So a place that symmetry doesn't fix is usually taken from those bands, and is only rough.", "HSE06 with spin–orbit coupling isn't set up here for magnets.", "Coordinates of k are in the reciprocal axes of the conventional cell.", "The remaining notes are on the crystal's structure and ground state.", "A partly filled 5f shell has several states in r²SCAN, and a calculation can end in one that is up to 0.1 eV per atom above the lowest, with another gap and another ranking of the magnetic orders.", "The ground state's moments on neptunium are the spins alone, without the orbital moments that spin–orbit coupling brings. The real moments on neptunium, and their order, may be quite different, or they may vanish.", "r²SCAN puts the filled 5f levels of neptunium too high and the empty ones too low, so the real gap may be much wider than r²SCAN's.", "r²SCAN can choose the wrong magnetic order, or give one to a crystal that really has none."], "caution": "The crystal's structure or ground state is in some doubt; see the notes after the results.", "values": {"band_gap_eV": 1.68, "gap_type": "indirect", "valence_top_at": "Γ", "conduction_bottom_at": "near k = (0.33, 1, 0)", "least_direct_gap_eV": 1.94, "least_direct_gap_at": "Γ", "band_gap_with_spin_orbit_eV": null}, "structure": {"cell": {"a": 3.972, "b": 14.016, "c": 10.319}, "sites": [["Tl", "4c", 0, 0.2558, 0.25], ["Cu", "4c", 0, 0.5353, 0.25], ["Np", "4a", 0, 0, 0], ["S", "4c", 0, 0.9413, 0.25], ["S", "8f", 0, 0.3769, 0.5627]], "relaxed_in": "r²SCAN", "starting_structure": "a calculated one from the Open Quantum Materials Database"}, "ground_state": {"method": "r²SCAN", "program": "dft", "energy_above_hull_meV_per_atom": 0, "band_gap_eV": 0.86, "magnetic_order": "ferromagnetic", "kind_of_order_is_decided_in_this_method": false}, "notes_on_the_results": {"notes": ["Both edges belong to the majority spin.", "The remaining notes are on the crystal's structure and ground state.", "The magnetic order is undecided, since the lowest states are too close to rank with confidence.", "The magnetic order is in doubt, since the runs that ranked the orders may have filled the orbitals differently."]}, "run_times": {"this_property": ["HSE06 single point with band energies, with its SCF unconverged, 2 runs (12 atoms, 24 k-points, bands at 4 k-points, spin-polarised): 89 s to 2.4 min each on 16 vCPUs (Intel Xeon).", "PBEsol+U single point, 2 runs (12 atoms, 10 k-points, spin-polarised): 17 to 51 s each on 4 vCPUs (Intel Xeon).", "PBEsol+U search for the lowest filling of the orbitals (12 atoms, 10 k-points, spin-polarised, light settings): 97 s on 4 vCPUs (Intel Xeon).", "HSE06 single point with band energies (12 atoms, 24 k-points, bands at 4 k-points, spin-polarised): 6.5 min on 16 vCPUs (Intel Xeon).", "Together these used 3.0 vCPU-hours."]}}